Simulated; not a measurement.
{"formula": "MnInO3", "space_group": "P6_3/mmc", "property": "magnetic ordering temperature, exchange couplings and magnons", "method": {"name": "r²SCAN linear response, with a classical Monte Carlo", "program": "The DFT code and UppASD 6.0.2"}, "notes": ["These values belong to the calculated collinear order, which may well not be the real one, and another order would have others.", "The spins are turned slightly, with all the electrons free to relax, and the energy is mapped on E = −Σ J e·e over pairs of unit vectors, so a positive J favours parallel spins.", "The response leaves out the U with which the crystal was relaxed.", "The model leaves out anisotropy, which can hold a collinear order against a small gain.", "The Curie–Weiss temperature is much rougher than an ordering temperature, and can have the wrong sign where couplings compete.", "A coupling's neighbours are the number of such pairs that an atom of its first site has, on average.", "With the same couplings, quantum spins S would have mean-field and Curie–Weiss temperatures (S + 1)/S times as large as these classical ones.", "The remaining notes are on the crystal's structure and ground state.", "Another structure of this formula, one from the Materials Project in space group P6_3cm, lies 6 meV per atom below the crystal.", "A real form can lie above another if it is made at high pressure or temperature. DFT can also misrank two forms, as r²SCAN puts rutile above anatase, and hcp Co above bcc.", "In our tests on oxides, the gap in r²SCAN with a U missed measured ones by 0.5 eV on average, and was about as often too wide as too narrow.", "r²SCAN+U can choose the wrong magnetic order, or give one to a crystal that really has none."], "caution": "Some of these results are doubtful; see the notes after them.", "values": {"neel_temperature_K": null, "mean_field_temperature_K": null, "curie_weiss_temperature_K": -363, "model_keeps_the_order": false, "magnon_bandwidth_meV": null, "mean_spins_with_what_they_induce_μB": {"Mn": 3.82}, "chief_couplings": [{"pair": "Mn–Mn", "distance_Å": 3.4, "neighbours": 6, "spins": "67% opposed", "J_meV": -19.0}, {"pair": "Mn–Mn", "distance_Å": 5.89, "neighbours": 4, "spins": "opposed", "J_meV": 1.8}, {"pair": "Mn–Mn", "distance_Å": 5.89, "neighbours": 2, "spins": "parallel", "J_meV": 1.3}, {"pair": "Mn–Mn", "distance_Å": 6.12, "neighbours": 6, "spins": "33% opposed", "J_meV": 0.17}, {"pair": "Mn–Mn", "distance_Å": 6.81, "neighbours": 2, "spins": "parallel", "J_meV": 2.3}, {"pair": "Mn–Mn", "distance_Å": 6.81, "neighbours": 4, "spins": "parallel", "J_meV": 1.1}]}, "structure": {"cell": {"a": 3.403, "c": 11.6}, "sites": [["Mn", "2c", "1/3", "2/3", 0.25], ["In", "2a", 0, 0, 0], ["O", "2b", 0, 0, 0.25], ["O", "4f", "1/3", "2/3", 0.0852]], "relaxed_in": "r²SCAN+U (U = 1.7 eV on Mn)", "starting_structure": "a calculated one from the Materials Project"}, "ground_state": {"method": "r²SCAN+U", "program": "dft", "energy_above_hull_meV_per_atom": 7, "magnetic_order": "antiferromagnetic", "kind_of_order_is_decided_in_this_method": false}, "notes_on_the_results": {"notes": ["In this calculation it is an insulator, with a gap of 0.41 eV. That is judged on a k-mesh, between whose points so narrow a gap may close.", "All of one atom's couplings add up to: Mn +30.9 meV. In such a sum each counts as positive where it favours this order. The model fades them out between 7 and 14 Å, and each sum is of the faded ones, though the chief couplings are given whole. Pairs that the crystal's symmetry relates have different couplings in this order, which no Heisenberg model on a rigid lattice would give. One cause may be that the order strains the cell, so that the pairs' lengths differ from those listed by up to 0.04 Å. The couplings are therefore averaged, and then add up to: Mn +43.7 meV. In the model, parallel spins lie 69 meV per spin above this order, with the structure held.", "Cooled in UppASD, the model ends in a spiral or canted state, 9.3 meV per spin below this order. That gain is 29.8% of the cooled state's energy. In that state the Mn–Mn pairs at 3.40 Å that are parallel in this order have a mean cosine of −0.50, and the Mn–Mn pairs at 3.40 Å that are opposed in this order have a mean cosine of −0.50. That is for the averaged couplings. With those that were calculated, a small turn lowers this order's energy markedly, so a canted state or another order may lie lower.", "In a classical Monte Carlo (UppASD) the cooled state orders at 79 K, against 241 K in mean field. Since that state isn't the collinear order that was calculated, neither of its temperatures is given as a value. Couplings from small turns may not hold so far from the calculated order, so they suggest only that turning some spins would lower it. In one direction its order has next to no stiffness, since its layers or chains are hardly coupled or since couplings cancel, and a lone layer or chain of such spins never quite orders. So the Monte Carlo's figure is only an estimate: the temperature at which the order spreads across the finite sample that was simulated, or across one of its layers. Whether and where the real crystal orders would depend on its anisotropy and on quantum fluctuations, which are left out.", "The response is on a k-mesh of 150 points, with a smearing of 0.05 eV.", "For Cr, Mn, Fe and Ni, r²SCAN's couplings are usually too strong (judging by Alaei et al., arXiv:2504.15764). Classical spins order too low, which partly hides that in the temperature.", "The remaining notes are on the crystal's structure and ground state.", "The magnetic order is undecided, since the states that were compared may fill their orbitals differently.", "In rougher runs, whose k-points may differ, another magnetic order has nearly the lowest one's energy, and a gap in r²SCAN+U that is about 0.4 eV wider.", "In its magnetic order, a distortion strains the crystal by up to 0.6% and shifts atoms by up to 0.01 Å, which is averaged out in the structure that is given."]}, "run_times": {"this_property": ["r²SCAN single point (20 atoms, 64 k-points, spin-polarised, light settings): 20 s on 4 vCPUs (AMD EPYC).", "r²SCAN single point with exchange couplings (20 atoms, 150 k-points, spin-polarised): 3.7 min on 16 vCPUs (Intel Xeon).", "UppASD, classical Heisenberg Monte Carlo temperature scan with the model's ground state (4 spins and 388 couplings per cell, supercells of some thousands of spins): 5.4 min on 2 vCPUs (AMD EPYC).", "Together these used 71 vCPU-minutes."]}}